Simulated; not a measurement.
{"formula": "InAs", "space_group": "F-43m", "property": "point defect", "of": {"defect": "interstitial Mo"}, "method": {"name": "r²SCAN+rVV10 supercell at one k-point, searched from several starting structures in PBEsol, corrected for its size, and set against HSE06's band edges, with the energies of the states that are stable or nearly so from a larger supercell of 128 atoms", "program": "VASP 6.6.1, with our DFT code for the band edges and the permittivity, and pydefect 0.10.1 for the correction", "known_error": "Twenty-nine levels of Ti to Cu, nearly all in tetrahedral semiconductors, were 0.2 eV from measured ones on average, but both in gaps of over 3.5 eV were 0.8 too high; formation energies were 0.5 eV off for Schottky and Frenkel pairs, nearly all in halides, and a like calculation of neutral oxygen vacancies was 0.8 eV off; those tests had no larger supercell and no 4d or 5d guest. This method failed a later check on impurities in Ge, which was that check's only host with a gap under 1 eV. It missed 7 of 21 measured levels, and we allowed at most a fifth. With each missed one put at a band edge, it was off by 24% of the gap on average, and a guess of mid-gap by 23%. That leaves out 9 more, which it hadn't settled or hadn't been run for."}, "notes": ["Charges from +4 to −4 were calculated, in a supercell of 54 atoms whose images lie 12.9 Å apart. There, at one mean-value k-point, away from Γ, VASP relaxed 39 defect structures with PBEsol, and then, with r²SCAN+rVV10, the best at each charge that the defect held. A relaxation stops, often at its first step in the second functional, once it is predicted to gain under 4 meV more in the first or 8 meV in the second, and that gain is counted. One that runs out of steps may have up to 50 meV left. The size correction (after Kumagai and Oba) uses a static permittivity of 14.9, from our DFT code's perturbation theory with r²SCAN. That functional gives this crystal a direct gap of only 0.15 eV, so the permittivity is a rough one, from a coarse k-mesh that avoids the points of high symmetry."], "caution": "Some of these results are doubtful; see the notes after them.", "values": {"host_band_gap_eV": 0.43, "stable_charges": [3, 2, 1, 0], "further_charges_may_be_stable": true, "transition_levels": [{"charges": "+3/+2", "above_valence_band_eV": 0.09, "below_conduction_band_eV": 0.34}, {"charges": "+2/+1", "above_valence_band_eV": 0.36, "below_conduction_band_eV": 0.07}, {"charges": "+1/0", "above_valence_band_eV": null, "below_conduction_band_eV": null}], "formation_energy_with_fermi_level_at_valence_band_top_eV": {"+4": 3.17, "+3": 2.6, "+2": 2.69, "+1": 3.05, "0": null}, "formation_energy_with_fermi_level_in_mid_gap_eV": 3.12, "growth_for_these_energies": {"favours_the_defect": "most", "chemical_potentials_from_elements_at_0_K_eV": {"Mo": -0.04}, "in_equilibrium_with": ["solid Mo₅As₄ from the Materials Project", "solid MoIn₄ from Alexandria"]}, "unpaired_electrons": {"+3": 3, "+2": 4, "+1": 5}}, "structure": {"cell": {"a": 6.082}, "sites": [["In", "4a", 0, 0, 0], ["As", "4c", 0.25, 0.25, 0.25]], "relaxed_in": "r²SCAN+rVV10", "starting_structure": "a measured one from the Crystallography Open Database"}, "ground_state": {"method": "r²SCAN+rVV10", "program": "our DFT code", "energy_above_hull_meV_per_atom": 0, "magnetic_order": "none"}, "notes_on_the_results": {"notes": ["Aligned by the mean electrostatic potential, HSE06's valence-band top lies 0.14 eV below r²SCAN+rVV10's, and its conduction-band bottom 0.16 eV above r²SCAN+rVV10's, whose gap is 0.13 eV with the supercell's settings. Unless it is said below, a deep level stays put while those edges move, so its depth changes by that edge's shift.", "With r²SCAN+rVV10, VASP also relaxed the states that are stable or nearly so in a larger supercell, of 128 atoms whose images lie 17.2 Å apart, and corrected them likewise. That changed their energies by +0.08 eV at +3, +0.10 eV at +2 and 0.00 eV at +1. The results include those changes, while the structures and any other state's energy are the first cell's. Counting from the valence-band top, the first cell alone gave (+3/+2) at 0.07 eV; (+2/+1) not settled; (+1/0) not settled. A still larger cell might move the formation energy by up to as much again, either way.", "The level (+1/0) isn't given: a further electron may well be held like the one before it, but this method can't show how deeply. It isn't known whether the defect can turn negative.", "At a charge of +3, with three unpaired electrons and 90% of the atoms' spin on one Mo, it has 4 As at 2.55 to 2.61 Å. At a charge of +2, with four unpaired electrons and 87% of the atoms' spin on one Mo, it has 4 As at 2.60 to 2.68 Å and 5 In at 3.03 to 3.17 Å. At a charge of +1, with five unpaired electrons and 85% of the atoms' spin on one Mo, it has 4 As at 2.69 Å and 6 In at 3.12 Å.", "From its element at 0 K, whatever else that would form, it costs 0.04 eV less.", "At a charge of −2 and −4 at least one starting structure didn't settle, or rearranged the whole cell, and is left out. Where Mo has a partly filled d or f shell, its levels are less sure, since r²SCAN misplaces such a shell. That near the valence-band top, and at so high a charge, (+3/+2) may not lie in the gap at all, given the error of the correction for the cell's size.", "These further numbers aren't settled. By r²SCAN+rVV10's own states, at +4, +3, +2, +1, 0, −1, −2, −3 and −4, (+1/0) lies 1.17 eV inside the conduction band.", "These numbers aren't settled, and are only for information. With the Fermi level at the valence-band top, the formation energy came out at 3.47 eV or less at a charge of 0. A bound isn't a run's energy, but that of the next charge with a weakly bound carrier added.", "With the Fermi level at the valence-band top, the formation energy is 6.26 eV at a charge of −1, 7.83 eV at −2, 9.29 eV at −3 and 11.24 eV at −4. By these runs those charges are never stable, and in a larger cell the defect may not keep them.", "At a charge of +4, where it isn't stable, the last carriers may be the band's own, which only so small a cell holds near the defect. The size correction reaches 2.3 eV in the first supercell, so the energy at a charge of +4 is less sure. The level (+3/+2) lies inside r²SCAN's own valence band, and would leave the gap if it moved with that edge to HSE06's. Each charge's spin was chosen at a k-point that splits degenerate levels, and in PBEsol unless another came close there, so a higher one may be the true one. Only its likeliest places were calculated, so a lower one may have been missed. Only the nearest neighbours are listed, so longer bonds may be left out.", "The functionals r²SCAN+rVV10, HSE06 and DD-RSH-CAM agree that this defect can turn positive (a donor level), and that it is stable at a charge of +3, +2, +1 and 0. A level counts here however deep it is, and needn't dope the crystal. Further charges may be stable in each. Of the levels that can be compared, (+2/+1) differs most: r²SCAN+rVV10, HSE06 and DD-RSH-CAM put it 84%, 88% and 68% of the way up their gaps, and differ by 20% of the gap. Levels that aren't settled in r²SCAN+rVV10, HSE06 or DD-RSH-CAM are left out of this comparison, and the functionals may differ more on those. These results aren't independent: each hybrid starts from r²SCAN+rVV10's structures and spins and tries no other charge, and r²SCAN+rVV10 takes HSE06's band edges.", "Across a series of dopants between the atoms in this crystal, r²SCAN+rVV10 and HSE06 only partly agree on the trend of the levels that both give as values. Among 6 dopants, 15 pairs of those levels have the same charges and lie at least 5% of the gap apart in some functional, and both put 11 of these pairs in the same order. That leaves out any level that one of them doesn't settle, on which they may agree less. On whether a dopant can turn positive, negative, both or neither anywhere in the gap, they agree for 11 of the 11 whose stable charges both give. DD-RSH-CAM has too few of those levels to be compared.", "The remaining notes are on the crystal's structure and ground state.", "In r²SCAN+rVV10, a gap as narrow as this crystal's is often half the real one, or less."]}, "run_times": {"this_property": ["Our DFT code, r²SCAN single point, 2 runs (2 atoms): 2 s (6×6×6 k-mesh) and 6 s (9×9×9 k-mesh) on 4 vCPUs (AMD EPYC 9R45).", "Our DFT code, r²SCAN single point with band energies, 4 runs (2 atoms, 7×7×7 k-mesh): from 3 s (bands at 2 k-points) to 5 s (bands at 4 k-points) on 4 vCPUs, summing to 16 s.", "Our DFT code, HSE06 single point with band energies, 2 runs (2 atoms, 7×7×7 k-mesh): 5 s (bands at 1 k-point) and 17 s (bands at 2 k-points) on 16 vCPUs (AMD EPYC).", "Our DFT code, r²SCAN DFPT permittivity and Born charges with their ground state (2 atoms, 5×5×5 k-mesh): 16 s on 4 vCPUs (Intel Xeon Platinum 8488C).", "Our DFT code, r²SCAN DFPT Γ-point phonons with their ground state (2 atoms, 5×5×5 k-mesh): 31 s on 4 vCPUs (Intel Xeon Platinum 8259CL).", "pydefect, finite-size charge corrections, 53 runs: 2 to 3 s each on 4 vCPUs, summing to 2.0 min.", "Its runs, timed or not, include those on the perfect crystal, and any on an element, but not those behind its hull of competing phases."]}}